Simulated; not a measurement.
{"formula": "CaLaRh2As2", "space_group": "Imm2", "property": "relaxed structure and formation energy", "method": {"name": "r²SCAN", "program": "dft", "known_error": "On compounds other than oxides and halides in our tests, it missed measured formation enthalpies by 0.06 eV per atom and volumes by 1.6% on average. Its competing phases and elements may have used any of our builds. Put on one zero, their energies agreed within 0.13 meV per atom in nine of ten, but about one magnetic run in fifty ended in another state."}, "notes": ["A learned potential took the relaxation's first steps, and DFT finished it. No distortion of lower symmetry was looked for, except any that an order of spins or orbitals brings, so the crystal may be unstable against one.", "The hull is built from a list of measured and predicted phases of these elements, in the same method. Most of those were relaxed by a learned potential and then loosely by DFT, which in a few left the potential's cell as it was.", "In our tests the cohesive energies of 22 transition metals missed by 0.4 eV per atom on average, and a compound carries its elements' errors in proportion.", "The states at the Fermi level are averaged over about 0.1 eV.", "A label such as Rh1 counts that element's sites, in the structure's order.", "Our list of phases has no other structure of this formula, so none was compared."], "structure": {"cell": {"a": 4.193, "b": 4.238, "c": 14.498}, "sites": [["Ca", "2a", 0, 0, 0], ["La", "2b", 0, 0.5, 0.2476], ["Rh", "2a", 0, 0, 0.584], ["Rh", "2b", 0, 0.5, 0.8336], ["As", "2a", 0, 0, 0.4185], ["As", "2b", 0, 0.5, 0.6656]], "relaxed_in": "r²SCAN", "before_relaxation": {"source": "a calculated one from the Open Quantum Materials Database", "space_group": "Imm2", "cell": {"a": 4.199, "b": 4.229, "c": 14.656}, "sites": [["Ca", "2a", 0, 0, 0], ["La", "2b", 0, 0.5, 0.2484], ["Rh", "2a", 0, 0, 0.5837], ["Rh", "2b", 0, 0.5, 0.8333], ["As", "2a", 0, 0, 0.4187], ["As", "2b", 0, 0.5, 0.6659]]}}, "values": {"formation_energy_eV_per_atom": -1.123, "energy_above_hull_meV_per_atom": 24, "cohesive_energy_eV_per_atom": 4.9, "band_gap_eV": 0.0, "states_at_fermi_level_per_eV_per_atom": 0.56, "unenhanced_sommerfeld_coefficient_mJ_per_K2_per_mol_of_atoms": 1.31, "density_g_per_cm3": 6.89, "volume_Å3_per_atom": 21.47, "magnetic_order": "none", "dimensions_of_bonding": 3, "is_polar": true, "nearest_neighbours_Å": {"Rh–As": 2.4, "La–Rh": 3.16, "Ca–As": 3.19}, "neighbours": {"Ca": "6 As (2 at 3.19 and 4 at 3.21 Å) and 6 Rh (2 at 3.21 and 4 at 3.22 Å) [CaAs₆ trigonal prism]", "La": "6 Rh (2 at 3.16 and 4 at 3.23 Å) and 6 As (4 at 3.21 and 2 at 3.26 Å) [LaAs₆ trigonal prism]", "Rh1": "3 As (1 at 2.40 and 2 at 2.43 Å) and 2 La at 3.16 Å [RhAs₃ trigonal plane]", "Rh2": "3 As (2 at 2.43 and 1 at 2.44 Å), 2 Ca at 3.21 Å and 4 La at 3.23 Å [RhAs₃ trigonal plane]", "As1": "3 Rh (1 at 2.40 and 2 at 2.43 Å), 4 Ca at 3.21 Å and 2 La at 3.26 Å", "As2": "3 Rh (2 at 2.43 and 1 at 2.44 Å), 2 Ca at 3.19 Å and 4 La at 3.21 Å"}, "lowest_mixture_of_other_formulas": [{"formula": "LaRhAs", "space_group": "I4_1md", "share_of_atoms": 0.365, "formation_energy_eV_per_atom": -1.285, "structure_is_from": "the Materials Project"}, {"formula": "Ca3Rh2As2", "space_group": "Pbcm", "share_of_atoms": 0.314, "formation_energy_eV_per_atom": -1.043, "structure_is_from": "Alexandria"}, {"formula": "Ca5Rh19As12", "space_group": "P-62m", "share_of_atoms": 0.231, "formation_energy_eV_per_atom": -0.804, "structure_is_by_analogy": true}, {"formula": "LaAs", "space_group": "Fm-3m", "share_of_atoms": 0.09, "formation_energy_eV_per_atom": -1.838, "structure_is_from": "the Materials Project"}], "energy_above_that_mixture_meV_per_atom": 24}, "notes_on_the_results": {"notes": ["Through its 6 As, Ca shares faces with 2 Ca, edges with 2 Ca, 4 La and 6 Rh, and corners with 4 Ca (Ca–As–Ca 137°), 8 La and 6 Rh. Through its 6 As, La shares faces with 2 La, edges with 4 Ca, 2 La and 6 Rh, and corners with 8 Ca, 4 La (La–As–La 137°) and 6 Rh. Through its 3 As, Rh1 shares edges with 4 Ca and 2 La, and corners with 6 La and 6 Rh (Rh–As–Rh 119 to 122°). Through its 3 As, Rh2 shares edges with 2 Ca and 4 La, and corners with 6 Ca and 6 Rh (Rh–As–Rh 119 to 120°).", "The formation energy is relative to fcc Ca, double hcp La, fcc Rh and black As (not its usual form).", "No lower state came from starting with parallel or opposed spins."]}, "run_times": {"relaxation_and_ground_state": ["The learned potential PET-MAD, first guess at the structure, which DFT may not use (6 atoms): 13 s on 4 vCPUs (AMD EPYC).", "r²SCAN single point, 9 runs: from 8 s (6 atoms, 288 k-points, light settings) to 37 s (12 atoms, 144 k-points, spin-polarised, light settings) on 4 vCPUs (AMD EPYC), summing to 2.6 min.", "r²SCAN single point, 3 runs (12 atoms, 144 k-points, spin-polarised, light settings): 13 to 19 s each on 16 vCPUs (AMD EPYC), summing to 45 s.", "r²SCAN relaxation (6 atoms, 336 k-points, 6 steps): 32 s on 4 vCPUs (AMD EPYC).", "r²SCAN single point with band energies (6 atoms, 336 k-points, bands at 296 k-points): 11 s on 16 vCPUs (AMD EPYC).", "Together these used 28 vCPU-minutes."]}}